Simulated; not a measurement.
{"material": "amorphous As₄₀Ge₃₀Se₃₀", "nominal_atomic_percent": {"As": 40.0, "Ge": 30.0, "Se": 30.0}, "how_its_cells_were_made": "A learned potential (a NEP) cooled 6 melts of about 100 atoms (starting temperature 1200 K) at 0.7 K/ps, under 0.3 GPa, and another, PET-MAD, annealed them. VASP, in r²SCAN+rVV10 without spin, then relaxed each glass's atoms and volume at 0 K. The melts were cooled under a load, which was chosen to bring six trial glasses near their measured densities. So fast a quench leaves more disorder than a real glass has, and the composition may really crystallise or unmix.", "cell": "Number 3 of 6. One cell's values scatter about the glass's.", "atoms_in_the_cell": {"As": 40, "Ge": 30, "Se": 30}, "structure": {"method": "A learned potential's quench, last relaxed in r²SCAN+rVV10 by our DFT code.", "cubic_cell_side_angstrom": 13.872, "positions_angstrom": {"As": [[2.69, 1.91, 12.43], [0.47, 8.71, 2.58], [9.03, 4.27, 1.35], [2.44, 4.35, 12.21], [9.12, 5.42, 7.84], [0.4, 4.0, 10.79], [1.47, 1.54, 9.08], [2.46, 7.21, 3.06], [13.85, 13.65, 4.8], [1.3, 12.94, 8.72], [1.64, 3.85, 5.44], [8.73, 3.08, 8.62], [6.76, 2.73, 12.13], [13.03, 8.26, 4.57], [12.67, 8.07, 12.96], [3.67, 1.75, 10.18], [3.76, 5.44, 8.61], [8.47, 9.12, 2.05], [5.63, 3.72, 6.24], [7.03, 2.21, 4.86], [9.96, 2.05, 0.9], [11.27, 11.43, 3.9], [2.82, 2.53, 7.17], [4.6, 13.35, 9.98], [11.15, 6.73, 4.08], [1.77, 13.74, 1.09], [13.35, 0.48, 0.33], [13.52, 13.78, 11.77], [0.32, 9.15, 8.07], [13.73, 2.91, 0.32], [4.48, 4.81, 10.89], [11.67, 2.91, 9.21], [1.33, 7.69, 9.73], [3.45, 7.91, 8.46], [11.03, 12.17, 0.39], [11.48, 13.85, 4.08], [10.27, 8.59, 12.29], [2.75, 7.91, 13.08], [13.74, 4.9, 6.92], [2.21, 6.15, 0.87]], "Ge": [[12.79, 6.02, 11.38], [6.85, 4.28, 0.19], [0.47, 7.29, 6.43], [9.51, 10.26, 0.07], [12.42, 10.39, 5.9], [12.62, 10.82, 1.86], [13.67, 6.88, 1.12], [10.68, 0.38, 6.4], [8.89, 11.16, 3.42], [11.57, 1.39, 11.14], [8.38, 3.92, 3.69], [11.95, 8.9, 9.08], [7.13, 5.69, 6.37], [11.74, 5.43, 1.99], [9.14, 10.85, 7.36], [9.01, 2.19, 6.34], [4.89, 1.89, 13.53], [0.64, 2.06, 4.02], [7.35, 13.13, 0.3], [3.59, 9.33, 2.62], [6.93, 8.2, 9.08], [12.25, 11.64, 12.17], [1.29, 5.35, 8.91], [8.42, 1.19, 13.07], [4.65, 11.89, 4.62], [10.62, 10.44, 10.65], [11.5, 2.93, 13.07], [3.57, 12.99, 7.72], [4.83, 6.88, 12.16], [0.61, 12.38, 2.76]], "Se": [[5.38, 8.79, 10.8], [6.27, 7.88, 6.83], [6.24, 2.78, 8.33], [5.59, 9.76, 3.71], [7.81, 11.52, 5.54], [10.54, 8.93, 6.93], [7.66, 10.47, 9.16], [5.03, 3.44, 1.49], [12.76, 3.1, 2.57], [7.94, 13.19, 2.63], [4.37, 10.97, 6.9], [9.5, 0.15, 11.21], [2.62, 12.09, 10.55], [2.41, 1.75, 2.42], [7.45, 11.07, 13.01], [3.65, 9.83, 0.29], [6.7, 6.62, 13.63], [10.72, 12.48, 8.04], [2.82, 7.42, 6.1], [10.41, 3.63, 4.99], [11.81, 6.5, 9.24], [7.55, 6.12, 4.05], [10.79, 5.11, 12.43], [10.67, 8.13, 2.16], [3.6, 0.64, 5.87], [2.26, 10.96, 3.96], [8.08, 6.3, 9.86], [0.17, 10.01, 12.67], [4.99, 13.47, 0.29], [12.51, 1.57, 7.43]]}}, "density": {"method": "The volume that VASP's r²SCAN+rVV10 gave after the learned potential's quench.", "known_error": "It was about 4% under the measured density in 32 chalcogenide glasses and films.", "g_per_cm3": 4.69}, "thermal_conductivity": {"method": "Calculated by the harmonic theory of Allen and Feldman, in r²SCAN+rVV10 without spin, by our plane-wave PAW DFT code. That relaxed the cell's atoms again at its volume, to 0.003 eV/Å, and found its force constants by perturbation theory, at 300 eV and Γ. They were interpolated to 4×4×4 wavevectors, with the long-ranged forces of the Born charges. A mode's diffusivity sums its couplings to the others by the heat flux, and we gave that sum's delta function a Gaussian's standard deviation of 0.48 meV, which is four spacings of the lower half of the modes. The modes have Bose–Einstein statistics, and the structure is frozen at every temperature. Anharmonicity, the long free paths of sound waves, any electrons' heat and a film's interfaces are left out.", "known_error": "It usually reads low, and it failed its check on changes. For about 35 chalcogenide glasses and films at room temperature, it gave a median of about 0.75 of the measured value, and 0.6 to 1.15 for eight in ten. Most bulk selenides read about 0.7, as did Ge₂Sb₂Te₅, the best-measured film, while one laboratory's films and two Te-rich glasses mostly read high. It followed the changes among bulk Ge–Ga–Se glasses, but among like tellurides it did worse than assuming none. Other temperatures are unchecked, and many such glasses soften or crystallise below 600 K.", "at_300_k_w_per_m_k": 0.179, "along_x_y_and_z_at_300_k_w_per_m_k": [0.153, 0.179, 0.207], "by_temperature_w_per_m_k": {"100 K": 0.158, "150 K": 0.17, "200 K": 0.175, "250 K": 0.178, "300 K": 0.179, "400 K": 0.181, "500 K": 0.182, "600 K": 0.182}}, "dielectric_response": {"method": "Perturbation theory in r²SCAN+rVV10 by our DFT code, on one shifted k-point, with the ions' part from the harmonic modes at Γ. One soft mode can dominate that part in a cell.", "known_error": "These weren't checked against measurements, and defect levels in a quenched cell's gap can inflate them. In 99 chalcogenide cells the electronic constant was a median 6% above that of a method in VASP, and the static one 9%. In this cell, the program warned that the k-points may be too few for this response.", "electronic_dielectric_constant": 11.5, "static_dielectric_constant": 15.9, "mean_born_charges_e": {"As": -0.06, "Ge": 1.75, "Se": -1.67}}, "run_times": ["r²SCAN+rVV10 relaxation, perturbation theory with a field and Allen–Feldman sums in our DFT code (100 atoms): 868 s on 16 vCPUs (AMD EPYC)."]}